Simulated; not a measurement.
{"formula": "V2WO8", "space_group": "Cm", "property": "point defect", "of": {"defect": "interstitial O"}, "method": {"name": "r²SCAN supercell at one k-point, searched from several starting structures in PBEsol, corrected for its size, and set against HSE06's band edges", "program": "VASP 6.6.1, with our DFT code for the band edges and the permittivity, and pydefect 0.10.1 for the correction"}, "notes": ["Charges from +4 to −2 were calculated, in a supercell of 99 atoms whose images lie 11.0 Å apart. There, at one mean-value k-point, away from Γ, VASP relaxed 23 defect structures with PBEsol, and then, with r²SCAN, the best at each charge that the defect held. A relaxation stops, often at its first step in the second functional, once it is predicted to gain under 4 meV more in the first or 8 meV in the second, and that gain is counted. One that runs out of steps may have up to 50 meV left. The size correction (after Kumagai and Oba) uses a static permittivity of 6 to 127 by axis.", "Each charge's spin was chosen at a k-point that splits degenerate levels, and in PBEsol unless another came close there, so a higher one may be the true one. Only its likeliest places were calculated, so a lower one may have been missed. Only the nearest neighbours are listed, so longer bonds may be left out.", "The remaining notes are on the crystal's structure and ground state.", "The gap in r²SCAN is typically 20 to 30% too narrow, by our tests."], "caution": "Some of these results are doubtful; see the notes after them.", "structure": {"cell": {"a": 18.967, "b": 3.665, "c": 4.107, "beta": 90.12}, "sites": [["V", "2a", 0, 0, 0], ["V", "2a", 0.3792, 0, 0.2066], ["W", "2a", 0.1899, 0, 0.0252], ["O", "2a", 0.0007, 0, 0.6158], ["O", "2a", 0.0908, 0, 0.0978], ["O", "2a", 0.1898, 0, 0.6052], ["O", "2a", 0.2884, 0, 0.1023], ["O", "2a", 0.3777, 0, 0.5907], ["O", "2a", 0.4806, 0, 0.0955], ["O", "2a", 0.6894, 0, 0.1147], ["O", "2a", 0.8981, 0, 0.112]], "relaxed_in": "r²SCAN", "starting_structure": "a calculated one from the Alexandria database"}, "values": {"stable_charges": null, "transition_levels": null, "formation_energy_with_fermi_level_at_valence_band_top_eV": null, "formation_energy_with_fermi_level_in_mid_gap_eV": null}, "ground_state": {"method": "r²SCAN", "program": "our DFT code", "energy_above_hull_meV_per_atom": 25, "magnetic_order": "none"}, "notes_on_the_results": {"notes": ["The band edges are HSE06's, by our DFT code, 2.7 eV apart. Aligned by the mean electrostatic potential, HSE06's valence-band top lies 0.68 eV below r²SCAN's, and its conduction-band bottom 0.43 eV above r²SCAN's, whose gap is 1.55 eV with the supercell's settings. These values leave out spin–orbit coupling, which hardly changes the ground state's gap. Unless it is said below, a deep level stays put while those edges move, so its depth changes by that edge's shift.", "The defect's levels aren't settled, since at a charge of +2 a run didn't finish or didn't settle.", "The study goes on without counting those runs of the defect, so none of the numbers below is settled. As the Fermi level rises through the gap, the defect's charge goes from +4 to +1, then 0, then −2. (+4/+1) lies 1.28 eV above the valence-band top and 1.39 eV below the conduction-band bottom. It takes more than one electron at once (negative U), and there the charge +3 lies 0.16 eV higher and +2 lies 0.42 eV higher. (+1/0) lies 1.80 eV above the valence-band top and 0.87 eV below the conduction-band bottom. (0/−2) lies 2.20 eV above the valence-band top and 0.47 eV below the conduction-band bottom. It takes more than one electron at once (negative U), and there the charge −1 lies 0.24 eV higher.", "At a charge of −2, it has 1 V at 1.87 Å, 1 W at 1.91 Å and 1 O at 2.20 Å, and one O atom has moved 1.0 Å away from it. At a charge of 0, it has 1 O at 1.43 Å, and one O atom has moved 0.7 Å away from it. At a charge of +1, with one unpaired electron and 82% of the atoms' spin on two O, it has 1 O at 1.30 Å. At a charge of +4, it has 2 O at 1.29 Å, and 2 V atoms have moved 0.9 Å away from it.", "Formation energy, not settled: 1.91 eV with the Fermi level in mid-gap (−3.26 eV at the valence-band top and 1.45 eV at the conduction-band bottom), under the conditions of growth that favour the defect most, with a chemical potential, counted from the element at 0 K, of −1.10 eV for O, in equilibrium with O₂ gas at 1000 K and 1 bar. Under the conditions that favour it least, it costs 0.30 eV more. Where the energy is below zero, the defect would form until it had moved the Fermi level. These energies put the crystal 25 meV per atom above its competing phases of other formulas, which is within the functional's error, so it is taken as level with them, which narrows the chemical potentials' range or fixes them.", "At a charge of +3 the defect can capture a hole from the valence-band top, which frees 1.44 eV. Its luminescence isn't settled, since its levels aren't, so these numbers are only for information. The atoms then move, by 4.0 amu^½ Å in mass-weighted distance, and give 1.17 eV to phonons, so the emission peaks at 0.27 eV. Of that relaxation, 0.42 eV is the correction for the cell's size, mostly for the ions' polarisation beyond it. The motion and its forces are only those within the cell. By the forces that set off that motion, the phonons' mean energy is 44 meV, and so the Huang–Rhys factor is 27. That makes the band 0.53 eV wide at half its height in the cold, and 0.64 eV at 300 K. The two states' parabolas cross 0.02 eV up, which is the classical barrier to capture without light. Any error in HSE06's gap passes into these energies. This capture is at the level (+4/+3), 1.44 eV above the valence-band top and 1.22 eV below the conduction-band bottom. That isn't among the levels above, since the state at a charge of +3 misses being stable by 0.16 eV where it comes nearest. In that state, with one unpaired electron and 86% of the atoms' spin on three O, it has 2 O at 1.33 to 1.39 Å, and 2 O atoms have moved 0.7 to 0.8 Å towards it.", "At a charge of +2 at least one starting structure didn't settle, or rearranged the whole cell, and is left out."], "on_the_method": {"known_error": "This sort of defect wasn't checked systematically, but donors' levels deeper than 0.1 eV were 0.4 eV from measured ones on average, and anion vacancies' 0.6 eV; formation energies were 0.5 eV off for Schottky and Frenkel pairs, nearly all in halides, and a like calculation of neutral oxygen vacancies was 0.8 eV off."}}, "run_times": {"this_property": ["Our DFT code, r²SCAN single point (11 atoms, 60 k-points): 7 s on 4 vCPUs (AMD EPYC).", "Our DFT code, HSE06 single point with band energies (11 atoms, 64 k-points, bands at 5 k-points): 89 s on 16 vCPUs (AMD EPYC).", "Our DFT code, r²SCAN single point with band energies (11 atoms, 189 k-points, bands at 4 k-points): 16 s on 4 vCPUs (AMD EPYC).", "Our DFT code, r²SCAN DFPT Γ-point phonons, permittivity and Born charges with their ground state (11 atoms, 100 k-points, further k-points of its own for the field's response): 35 s on 16 vCPUs (AMD EPYC).", "Our DFT code, r²SCAN DFPT Γ-point phonons with their ground state (11 atoms, 432 k-points): 59 s on 16 vCPUs (AMD EPYC).", "pydefect, finite-size charge corrections, 25 runs: 2 to 5 s each on 4 vCPUs, summing to 88 s.", "Its runs, timed or not, include those on the perfect crystal, and any on an element, but not those behind its hull of competing phases."]}}